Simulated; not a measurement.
{"series": "Reduction of Ti(IV) with 2 × L, at a net charge of −2, to Ti(III), with a proton for each electron", "what_changes": "the ligand L", "about": "These values are gathered from the members' own records, and the series may have further members that aren't given here. A pair of members is compared in the methods that have both. The methods disagree on it if two put it in opposite orders, each by more than any stated margin, and it's otherwise too close to tell if one is within that margin. Signs are counted likewise. A percentage is null where the mean size is within the margin. Agreement between methods doesn't show that they're right.", "quantities": [{"quantity": "standard potential against the hydrogen electrode, in V, with 12 outer waters", "methods_and_checks": ["Single points in def2-TZVPD and SMD water, with any CCSD(T) in a local approximation (DLPNO) and near its basis limit, on B3LYP-D4's structures and vibrations of the lowest forms that a learned potential proposed, at 25 °C. Any CCSD(T) has ωB97M-V's outer waters. All methods share their arrangements, which scatter by about 6 kJ/mol a solute, so small differences between members may be chance. Against 76 potentials that were measured, or follow from measured constants, ωB97M-V's values with 12 outer waters were 0.20 V off on average (34% of their mean size), with a mean error of +0.12. The other methods' average misses were: PBE0-D3(BJ) 0.19, r²SCAN-D4 0.31, CCSD(T) 0.08 (on 12). Between like-charged cases that differ only in the ion or the ligand, the 104 changes were off by 35% of their measured mean size, and 96% of the 83 of 0.2 V or more had the right sign. Within one oxidation state, the 46 changes were off by 14% of their measured mean size, and 100% of the 35 of 0.2 V or more had the right sign. The check of ωB97M-V, whose marks were 0.3 V, 50% and 85%, was passed."], "members": [{"member": "chloride", "note": "[TiOCl₂(OH)₂(H₂O)]²⁻ + H⁺ + e⁻ ⇌ [TiCl₂(OH)₃(H₂O)]²⁻. Its record lists a doubt.", "ωB97M-V": -0.15, "PBE0-D3(BJ)": -0.33, "r²SCAN-D4": -0.78}, {"member": "fluoride", "note": "[TiOF₂(OH)₂]²⁻ + H₂O + H⁺ + e⁻ ⇌ [TiF₂(OH)₃(H₂O)]²⁻.", "ωB97M-V": -0.44, "PBE0-D3(BJ)": -0.68, "r²SCAN-D4": -1.12}], "agreement": {"margin": 0.05, "all methods": {"on_each_member's_sign": {"agree": 2, "disagree": 0}, "on_each_pair's_order": {"agree": 1, "disagree": 0}}, "PBE0-D3(BJ) against ωB97M-V": {"on_each_member's_sign": {"agree": 2, "disagree": 0}, "on_each_pair's_order": {"agree": 1, "disagree": 0}, "mean_difference": -0.21, "mean_absolute_difference_as_percent_of_the_mean_size": 71.2, "mean_absolute_difference_in_changes_between_members_as_percent_of_their_mean_size": 20.7}, "r²SCAN-D4 against ωB97M-V": {"on_each_member's_sign": {"agree": 2, "disagree": 0}, "on_each_pair's_order": {"agree": 1, "disagree": 0}, "mean_difference": -0.655, "mean_absolute_difference_as_percent_of_the_mean_size": 222.0, "mean_absolute_difference_in_changes_between_members_as_percent_of_their_mean_size": 17.2}}}, {"quantity": "standard potential against the hydrogen electrode, in V, with no outer waters", "methods_and_checks": ["Single points in def2-TZVPD and SMD water, with any CCSD(T) in a local approximation (DLPNO) and near its basis limit, on B3LYP-D4's structures and vibrations of the lowest forms that a learned potential proposed, at 25 °C. Each species' form was chosen by ωB97M-V, allowing for outer waters, and so needn't be its lowest without them, or in another method. Against 76 potentials that were measured, or follow from measured constants, ωB97M-V's values with no outer waters were 0.47 V off on average (83% of their mean size), with a mean error of +0.43. The other methods' average misses were: PBE0-D3(BJ) 0.36, r²SCAN-D4 0.27, LC-ωPBE-D3(BJ) 0.44, CCSD(T) 0.29 (on 12). Between like-charged cases that differ only in the ion or the ligand, the 104 changes were off by 29% of their measured mean size, and 99% of the 83 of 0.2 V or more had the right sign. Within one oxidation state, the 46 changes were off by 18% of their measured mean size, and 100% of the 35 of 0.2 V or more had the right sign. The check of ωB97M-V, whose marks were 0.3 V, 50% and 85%, was missed."], "members": [{"member": "chloride", "note": "[TiOCl₂(OH)₂]²⁻ + H₂O + H⁺ + e⁻ ⇌ [TiCl₂(OH)₃(H₂O)]²⁻. Its record lists a doubt.", "ωB97M-V": -0.37, "PBE0-D3(BJ)": -0.55, "r²SCAN-D4": -0.96, "LC-ωPBE-D3(BJ)": -0.36}, {"member": "fluoride", "note": "[TiOF₂(OH)₂]²⁻ + H₂O + H⁺ + e⁻ ⇌ [TiF₂(OH)₃(H₂O)]²⁻.", "ωB97M-V": -0.78, "PBE0-D3(BJ)": -1.01, "r²SCAN-D4": -1.45, "LC-ωPBE-D3(BJ)": -0.78}], "agreement": {"margin": 0.05, "all methods": {"on_each_member's_sign": {"agree": 2, "disagree": 0}, "on_each_pair's_order": {"agree": 1, "disagree": 0}}, "PBE0-D3(BJ) against ωB97M-V": {"on_each_member's_sign": {"agree": 2, "disagree": 0}, "on_each_pair's_order": {"agree": 1, "disagree": 0}, "mean_difference": -0.205, "mean_absolute_difference_as_percent_of_the_mean_size": 35.7, "mean_absolute_difference_in_changes_between_members_as_percent_of_their_mean_size": 12.2}, "r²SCAN-D4 against ωB97M-V": {"on_each_member's_sign": {"agree": 2, "disagree": 0}, "on_each_pair's_order": {"agree": 1, "disagree": 0}, "mean_difference": -0.63, "mean_absolute_difference_as_percent_of_the_mean_size": 109.6, "mean_absolute_difference_in_changes_between_members_as_percent_of_their_mean_size": 19.5}, "LC-ωPBE-D3(BJ) against ωB97M-V": {"on_each_member's_sign": {"agree": 2, "disagree": 0}, "on_each_pair's_order": {"agree": 1, "disagree": 0}, "mean_difference": 0.005, "mean_absolute_difference_as_percent_of_the_mean_size": 0.9, "mean_absolute_difference_in_changes_between_members_as_percent_of_their_mean_size": 2.4}}}]}